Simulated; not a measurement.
{"formula": "CoBO3", "space_group": "P-1", "property": "magnetic ground state among collinear orders", "method": {"name": "r²SCAN+U (U = 2.3 eV on Co)", "program": "dft", "known_error": "On oxides and halides with a U in our tests, it told rightly whether a magnet has a net moment or is an antiferromagnet in 158 of 184, missed measured ordered moments by 0.3 μB on average, and gave an order to 10 of 11 that really have none. Its competing phases and elements may have used any of our builds. Put on one zero, their energies agreed within 0.13 meV per atom in nine of ten, but about one magnetic run in fifty ended in another state."}, "notes": ["The moments are spins alone, and a site's is that within a sphere whose radius is about 0.4 of its atom's shortest bond.", "A label such as O1 counts that element's sites, in the structure's order.", "In our tests on oxides, the gap in r²SCAN with a U missed measured ones by 0.5 eV on average, and was about as often too wide as too narrow."], "caution": "Some of these results are doubtful; see the notes after them.", "structure": {"cell": {"a": 4.795, "b": 5.232, "c": 5.464, "alpha": 88.87, "beta": 73.07, "gamma": 65.32}, "sites": [["Co", "2i", 0.0596, 0.3487, 0.239], ["B", "2i", 0.3796, 0.7094, 0.2422], ["O", "2i", 0.1914, 0.9798, 0.2137], ["O", "2i", 0.237, 0.5515, 0.3861], ["O", "2i", 0.2937, 0.4076, 0.8804]], "relaxed_in": "r²SCAN+U (U = 2.3 eV on Co)", "starting_structure": "a calculated one from the Alexandria database"}, "values": {"magnetic_order": "antiferromagnetic", "kind_of_order_is_decided_in_this_method": false, "net_moment_μB_per_formula_unit": 0.0, "site_moments_μB": {"Co": [2.85, -2.85], "O1": [0.21, -0.21], "O2": [0.13, -0.13]}, "list_of_orders": [{"order": "the ground state's order (spins opposed in half of the Co–Co pairs at 3.08 Å, none at 4.37 Å and all at 4.71 Å)", "energy_meV_per_magnetic_atom": -33}, {"order": "spins opposed in all of the Co–Co pairs at 3.08 Å, none at 4.37 Å and none at 4.71 Å", "energy_meV_per_magnetic_atom": -28}, {"order": "spins opposed in none of the Co–Co pairs at 3.08 Å, all at 4.37 Å and all at 4.71 Å", "energy_meV_per_magnetic_atom": -26}, {"order": "spins opposed in none of the Co–Co pairs at 3.08 Å, all at 4.37 Å and none at 4.71 Å", "energy_meV_per_magnetic_atom": -25}, {"order": "parallel spins", "energy_meV_per_magnetic_atom": 0}]}, "ground_state": {"method": "r²SCAN+U", "program": "dft", "energy_above_hull_meV_per_atom": 114}, "notes_on_the_results": {"notes": ["By their coarse meshes of k-points, the list's energies can be several meV off.", "Another structure of this formula, one built by analogy with a form of FeBO₃, in space group R-3c, lies 64 meV per atom below the crystal.", "Spins are parallel out to 3.07 Å, and opposed in all of the Co–Co pairs at 3.10 Å and in none at 4.37 Å.", "This is the lowest state found from 17 collinear starts. The list's distances and energies, per Co, are from rougher runs with fewer k-points, on the structure relaxed from parallel spins. With the two compared states relaxed and with the full k-points, this state lies 34 meV per Co below parallel spins. The list leaves out further states, from −24 up.", "The electrons with a U may settle in several states, and this is the lowest that a search found in this cell."]}}